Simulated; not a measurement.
{"formula": "Ag3SiTe4", "space_group": "I-42m", "property": "optical response and colour of a metal", "method": {"name": "r²SCAN+rVV10", "program": "dft", "known_error": "In our tests on 21 metals, its reflectance near 633 nm missed the measured one by 4 percentage points in the median, but by 19 to 28 in copper, TiN and AuAl₂, and in an earlier test by 38 in VN."}, "notes": ["The spectrum is that of independent particles, without local fields or spin–orbit coupling. The free electrons' damping isn't calculated, but taken as 0.1 eV. The transitions between bands are smeared by 0.1 eV, and their lifetimes, which would smooth peaks and dips, are left out.", "A reflectance is a flat surface's at normal incidence, and the colour is that of its mirror reflection in daylight. They and ε are means over polarisations. The film is free-standing and has that mean ε, and the sunlight is AM1.5G. The sphere is far smaller than the wavelength, and a value for a range is a mean over photon energy.", "r²SCAN+rVV10 puts the filled d bands of Ag too high, so any transitions from them begin too low, in a true metal by some tenths of an eV.", "The lowest plasmon is taken as the first energy at which ε₁ rises through zero with an ε₂ under 2, or under 5 if that zero is sharp. The strongest peak of energy loss can lie far higher. Over 8 eV ε₁ often grazes zero, so the plasmon can be many eV wide, and another zero could have counted. Its energy hasn't been tested against measurement."], "structure": {"cell": {"a": 6.213, "c": 12.415}, "sites": [["Ag", "2a", 0, 0, 0], ["Ag", "4d", 0, 0.5, 0.25], ["Si", "2b", 0, 0, 0.5], ["Te", "8i", 0.2339, 0.2339, 0.381]], "relaxed_in": "r²SCAN+rVV10", "starting_structure": "a calculated one from the Alexandria database"}, "values": {"unscreened_plasma_energy_of_free_electrons_eV": 2.52, "least_unscreened_plasma_energy_over_polarisations_eV": 2.43, "polarisation_of_plasmon_and_onset": "none, as they are those of the mean ε", "lowest_plasmon_eV": 13.62, "interband_onset_eV": null, "reflectance_percent": {"450 nm": 25, "550 nm": 24, "633 nm": 25, "650 nm": 25}, "permittivity_at_633_nm": {"ε1": 7.2, "ε2": 4.2}, "interband_ε2": {"0.5 eV": 20, "0.75 eV": 10, "1 eV": 4.6, "1.25 eV": 3.0, "1.5 eV": 1.2, "2 eV": 4.2, "3 eV": 5.7, "5 eV": 9.1}, "colour_CIELAB": {"L*": 56, "a*": 3, "b*": -3, "C*": 4}, "sunlight_absorbed_by_an_opaque_piece_percent": 70, "daylight_through_a_10_nm_film_percent": 63, "width_of_hyperbolic_range_eV": 0.0, "absorption_of_a_small_sphere_in_water_um2_per_um3": {"400 to 700 nm": 7.1, "700 to 1350 nm": 12}, "mean_interband_ε2_from_800_to_2500_nm": 7.0}, "ground_state": {"method": "r²SCAN+rVV10", "program": "dft", "energy_above_hull_meV_per_atom": 30, "magnetic_order": "none"}, "notes_on_the_results": {"notes": ["The free electrons' plasma energy is 2.52 eV (2.6 across c and 2.4 along c). The mean ε₁ first rises through zero at 1.22 eV, but with an ε₂ of 3.6 that is too damped to count as a plasmon. With such a loss a zero counts only if its width is under a fifth of its energy, and this one's width is 0.69 eV. The lowest zero that is sharp, or has little loss, is the plasmon at 13.62 eV.", "Up to 8 eV, the mean ε₂ of the transitions between bands has local peaks of 4.1 at 2.1 eV and 11 at 4.1 eV. It is already over 1 at 0.3 eV, the lowest energy that is looked at, so no onset is given. A clear window, in which it stays under 1 just above the plasmon, is looked for only where the plasmon lies under 5 eV.", "At 633 nm, depending on the polarisation, it reflects 24% across c and 28% along c, a contrast of 4 points.", "Between 0.5 and 5 eV, a small sphere of it in water absorbs with its most prominent peak at 1.04 eV, where its cross-section for each volume is 22 μm² per μm³ and ε is −1.8 + 3.5i for the polarisation that absorbs most. By 5 eV that cross-section has risen further, to 44. The sphere's plasmon needs ε₁ near −3.5 and a small ε₂.", "From 5.52 eV to 5.73 eV, ε₁ is negative for one polarisation and positive for another, and that is the widest of several such stretches. But to count as hyperbolic it has to be larger in size than ε₂ in both, and no such range is 0.05 eV wide. Within that stretch it comes nearest at 5.61 eV, where ε is −1.1 + 9.1i across c and 1.1 + 8.6i along c."]}, "run_times": {"this_property": ["r²SCAN+rVV10 single point with independent-particle optics (8 atoms, 245 k-points, 65 empty bands, k·p interpolation between the k-points): 21 min on 4 vCPUs (AMD EPYC)."]}}